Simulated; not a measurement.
{"formula": "Cs2ScGaS4", "space_group": "Fddd", "property": "refractive index and optical absorption", "method": {"name": "r²SCAN+rVV10 by independent particles, moved to HSE06's gap, without excitons, local fields, phonons or spin–orbit coupling", "program": "dft", "known_error": "In our tests on 54 crystals with direct gaps over 1.2 eV, it missed the refractive index measured below the gap by 3% on average, while Abbe numbers were about a quarter too high, and absorption near the edge was often only half the measured."}, "notes": ["The onsets share the error of HSE06's gap. In our tests on 150 semiconductors to which it gave 1 to 4 eV, HSE06 missed the measured gap by 0.3 eV on average, and was up to about 1 eV too narrow in ionic ones.", "The remaining notes are on the crystal's structure and ground state.", "The gap in r²SCAN+rVV10 is typically 20 to 30% too narrow, by our tests."], "structure": {"origin_choice": 2, "cell": {"a": 5.927, "b": 13.844, "c": 24.885}, "sites": [["Cs", "16g", 0.125, 0.125, 0.3018], ["Sc", "8a", 0.125, 0.125, 0.125], ["Ga", "8b", 0.125, 0.125, 0.625], ["S", "32h", 0.1087, 0.2802, 0.8237]], "relaxed_in": "r²SCAN+rVV10", "starting_structure": "a calculated one from the Alexandria database"}, "values": {"refractive_index_at_long_wavelengths": 1.98, "electronic_permittivity": 3.91, "refractive_index_at_589_nm": 2.05, "refractive_index_at_589_nm_by_polarisation": {"along a": 2.12, "along b": 2.02, "along c": 1.99}, "birefringence_at_long_wavelengths": 0.113, "birefringence_at_589_nm": 0.131, "abbe_number": 20, "onset_of_direct_absorption_at_1_per_μm_eV": 4.36, "onset_above_band_gap_eV": 0.48, "onset_of_direct_absorption_at_10_per_μm_eV": 4.64, "direct_absorption_at_589_nm_per_μm": 0, "efficiency_of_an_ideal_solar_cell_0.5_μm_thick_by_direct_absorption_percent": 0.0}, "ground_state": {"method": "r²SCAN+rVV10", "program": "dft", "energy_above_hull_meV_per_atom": 86, "magnetic_order": "none"}, "notes_on_the_results": {"notes": ["Every transition is moved up by 0.66 eV, which makes the least direct gap 3.89 eV, as in HSE06. That is also its band gap.", "The transition across r²SCAN+rVV10's least direct gap, at Γ, is forbidden or nearly so: its Kane energy 2|p|²/m is under 0.01 eV. The first transition at that point whose mean Kane energy is 1 eV or more lies 0.71 eV higher.", "Direct absorption that is under 1 per μm, but can still matter in a thick piece, begins at the least direct gap of 3.89 eV.", "Some polarisation reaches 1 per μm at 4.33 eV, and at 4.58 eV all of them do, a spread of 0.25 eV. By axis, it is first reached at 4.33 eV along a, 4.47 eV along b and 4.58 eV along c.", "Up to 11 eV, the mean ε₂, smoothed by 0.1 eV, has peaks of 5.2 at 6.1 eV and 5.4 at 7.5 eV."]}, "run_times": {"this_property": ["HSE06 single point with band energies (16 atoms, 15 k-points, bands at 4 k-points): 24 s on 16 vCPUs (Intel Xeon).", "r²SCAN+rVV10 single point with independent-particle optics (16 atoms, 40 k-points, 165 bands, k·p interpolation between the k-points): 3.5 min on 4 vCPUs (Intel Xeon).", "r²SCAN+rVV10 single point with independent-particle optics (16 atoms, 40 k-points, 1 k-point for the optics, 47 empty bands): 89 s on 4 vCPUs (Intel Xeon).", "Together these used 26 vCPU-minutes."]}}